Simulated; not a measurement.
{"formula": "K2Hg7", "space_group": "P-3m1", "property": "plasma frequency and Fermi velocity", "method": {"name": "r²SCAN", "program": "The DFT code and BoltzTraP2 26.3.1", "known_error": "In our tests on 28 metals, its plasma frequencies missed the measured ones by 13% in the median and were mostly too high, most of all in the magnets Fe and FeSn, at 1.7 and 2.6 times the measured."}, "notes": ["BoltzTraP2 interpolated the bands from 680 irreducible k-points. The sums over the Fermi surface are at 300 K, without spin–orbit coupling. The plasma frequency is Drude's, unscreened. All electrons are taken to have one mean free path λ, which isn't calculated. Correlations that make electrons heavier are left out."], "values": {"plasma_frequency_eV": 3.97, "rms_fermi_velocity_1e5_m_per_s": 7.6, "resistivity_times_mean_free_path_1e-16_ohm_m2": 24.5, "lowest_plasma_frequency_eV": 3.78, "highest_plasma_frequency_eV": 4.06, "resistivity_times_mean_free_path_along_best_axis_1e-16_ohm_m2": 24.5, "resistivity_times_mean_free_path_along_worst_axis_1e-16_ohm_m2": 24.6}, "structure": {"cell": {"a": 6.967, "c": 6.304}, "sites": [["K", "2d", "1/3", "2/3", 0.1628], ["Hg", "1a", 0, 0, 0], ["Hg", "6i", 0.1822, 0.8178, 0.6693]], "relaxed_in": "r²SCAN", "starting_structure": "a calculated one from the Materials Project"}, "ground_state": {"method": "r²SCAN", "program": "dft", "energy_above_hull_meV_per_atom": 0, "magnetic_order": "none"}, "notes_on_the_results": {"notes": ["The plasma frequency is 4.06 eV in the ab plane and 3.78 along c, with a root mean square of 3.97. On their own k-mesh, these sums have 0.31 states per eV and atom at the Fermi level.", "The resistivity times λ is 24.5 × 10⁻¹⁶ Ω m² in the ab plane and 24.6 along c, with a harmonic mean of 24.5."]}, "run_times": {"this_property": ["r²SCAN single point with band energies (9 atoms, 180 k-points, bands at 51 k-points): 13 s on 4 vCPUs (AMD EPYC).", "r²SCAN single point with band energies, 6 runs (9 atoms, 180 k-points): from 9 s (bands at 100 k-points) to 24 s (bands at 680 k-points) on 16 vCPUs (AMD EPYC), summing to 89 s.", "BoltzTraP2, band interpolation and Boltzmann transport, 4 runs (9 atoms, 4 bands): from 5 s (51 irreducible k-points) to 8 s (680 irreducible k-points) on 4 vCPUs (AMD EPYC), summing to 24 s.", "Together these used 26 vCPU-minutes."]}}